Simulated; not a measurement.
{"formula": "Ti6Sn5", "space_group": "P6_3/mmc", "property": "magnetic ordering temperature, exchange couplings and magnons", "method": {"name": "r²SCAN linear response, with a classical Monte Carlo", "program": "The DFT code and UppASD 6.0.2"}, "notes": ["The spins are turned slightly, with all the electrons free to relax, and the energy is mapped on E = −Σ J e·e over pairs of unit vectors, so a positive J favours parallel spins.", "The response is on a k-mesh of 64 points, with 452 empty bands and a smearing of 0.1 eV.", "The model leaves out anisotropy, which can hold a collinear order against a small gain.", "The Curie–Weiss temperature is much rougher than an ordering temperature, and can have the wrong sign where couplings compete.", "A coupling's neighbours are the number of such pairs that an atom of its first site has, on average.", "An element's sites are numbered as they come in the structure.", "The values leave out spin–orbit coupling."], "caution": "Some of these results are doubtful; see the notes after them.", "structure": {"cell": {"a": 9.265, "c": 5.7}, "sites": [["Ti", "6g", 0.5, 0, 0], ["Ti", "6h", 0.1561, 0.3122, 0.25], ["Sn", "2a", 0, 0, 0], ["Sn", "2c", "1/3", "2/3", 0.25], ["Sn", "6h", 0.7954, 0.5908, 0.25]], "relaxed_in": "r²SCAN", "starting_structure": "a measured one from the Crystallography Open Database"}, "values": {"neel_temperature_K": null, "mean_field_temperature_K": null, "curie_weiss_temperature_K": 83, "model_keeps_the_order": false, "magnon_bandwidth_meV": null, "mean_spins_μB": {"Ti1": 0.42, "Ti2": 0.2}, "chief_couplings": [{"pair": "Ti1–Ti1", "distance_Å": 2.85, "neighbours": 2, "spins": "parallel", "J_meV": {"from": 6.9, "to": 9.9}}, {"pair": "Ti1–Ti1", "distance_Å": 4.63, "neighbours": 4, "spins": "33% opposed", "J_meV": {"from": 0.5, "to": 1.6}}, {"pair": "Ti1–Ti1", "distance_Å": 5.44, "neighbours": 8, "spins": "33% opposed", "J_meV": {"from": -0.5, "to": 2.0}}, {"pair": "Ti1–Ti1", "distance_Å": 8.02, "neighbours": 4, "spins": "67% opposed", "J_meV": -0.7}, {"pair": "Ti1–Ti2", "distance_Å": 3.11, "neighbours": 0.667, "spins": "opposed", "J_meV": -3.5}, {"pair": "Ti1–Ti2", "distance_Å": 5.09, "neighbours": 0.667, "spins": "opposed", "J_meV": 1.5}, {"pair": "Ti2–Ti2", "distance_Å": 5.7, "neighbours": 2, "spins": "parallel", "J_meV": 2.1}]}, "measured": ["Measurements find no magnetic order, by magnetic susceptibility (quoted by Jeong, arXiv:cond-mat/0603313, 2006)."], "ground_state": {"method": "r²SCAN", "program": "dft", "energy_above_hull_meV_per_atom": 0, "magnetic_order": "antiferromagnetic", "kind_of_order_is_decided_in_this_method": false}, "notes_on_the_results": {"notes": ["In this calculation it is a metal. The moment on Ti2 (0.25 μB) counts as induced, and not as a spin. Its k-mesh is coarser than usual, since the response on the usual one is too large for what a run is given here, so the couplings are less well converged.", "All of one atom's couplings add up to: Ti1 +23.7, Ti2 +14.8 meV. In such a sum each counts as positive where it favours this order. The model fades them out between 7 and 14 Å, and each sum is of the faded ones, though the chief couplings are given whole. Pairs that the crystal's symmetry relates have different couplings in this order, which no Heisenberg model would give. The couplings are therefore averaged for all but the magnons, and then add up to: Ti1 +23.5, Ti2 +14.8 meV. In the model, parallel spins lie 1.4 meV per spin above this order, with the structure held.", "Cooled in UppASD, the model ends in a spiral or canted state, 0.65 meV per spin below this order. That gain is 5.5% of the cooled state's energy. In that state the Ti1–Ti1 pairs at 5.44 Å that are opposed in this order have a mean cosine of +0.29, and the Ti1–Ti1 pairs at 5.44 Å that are parallel in this order have a mean cosine of +0.59.", "In a classical Monte Carlo (UppASD) the cooled state orders at 36 K, against 96 K in mean field. Since that state isn't the collinear order that was calculated, neither of its temperatures is given as a value. Couplings from small turns may not hold so far from the calculated order, so they suggest only that turning some spins would lower it. Moments this small change their size as they turn, which the model leaves out, so the temperatures may be wrong by a factor of two or more.", "The remaining notes are on the crystal's structure and ground state.", "Learned potentials relaxed some other structures of this formula and put them higher, and DFT didn't calculate them, so one may still be lower.", "The magnetic order is undecided, since the lowest states are too close to rank with confidence. DFT often gives a metal weak moments that the real one lacks, so this one's may not be real."]}, "run_times": {"this_property": ["r²SCAN single point (44 atoms, 24 k-points, spin-polarised, light settings): 94 s on 16 vCPUs (AMD EPYC).", "r²SCAN single point with exchange couplings, out of memory (44 atoms, 150 k-points, spin-polarised): 15 s on 16 vCPUs (Intel Xeon).", "r²SCAN single point with exchange couplings (44 atoms, 64 k-points, spin-polarised): 1.8 h on 32 vCPUs (AMD EPYC).", "UppASD, classical Heisenberg Monte Carlo temperature scan with the model's ground state (14 spins and 1,346 couplings per cell, supercells of some thousands of spins): 69 s on 16 vCPUs (AMD EPYC).", "Together these used 58 vCPU-hours."]}}